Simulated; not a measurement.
{"formula": "VCoRu2", "space_group": "P4/mmm", "property": "orbital make-up of the electronic states", "method": {"name": "r²SCAN, with Löwdin's projections of the states", "program": "our DFT code", "known_error": "In our tests on 61 crystals, our DFT code and VASP agreed within 0.05 eV on a centre and 1 point on a share nine times in ten, but another choice of orbitals often changes a share by 10 to 60% of itself, and typically moves a centre by 0.1 eV, or by 0.3 for an early metal's d and 0.7 for a metal's p."}, "notes": ["Our DFT code projects the states on free atoms' orbitals, made orthogonal by Löwdin's method, and our own script averages over energy, so counts and shares are approximate.", "A shell's centre is the mean energy of the middle 80% of its filled states, over all its element's atoms, and its marks are the means around their 10% and 90% points. Its count includes its share of the bonds, so a formally empty shell has one too.", "Energies are from the Fermi level, and states are counted down to −12 eV, or −17 for V 3d. A shell may have gaps between its marks, so its centre is a mean and needn't be a level. Weight in a distant band can pull a mark far out, and the centre too.", "Densities of states are of both spins, and are converged to about 5%, except beside narrow peaks and in dips. Those at the Fermi level are averaged over about 0.1 eV, so beside a steep edge they take in its tail.", "The rest of the states lies in shells that aren't named, such as most elements' outer s, or in no orbital, as between the atoms. Most metals' empty p shells aren't projected on, so their neighbours' counts and shares take in part of that weight.", "The remaining notes are on the crystal's structure and ground state.", "r²SCAN puts the magnetic metals Cr, Fe and Co too low in energy beside many of their compounds, so one that has been made can seem unstable, most of all where that element is among its competing phases.", "r²SCAN can give a metal moments that are too large, or that the real one lacks, and can choose the wrong order."], "caution": "The crystal's structure or ground state is in some doubt; see the notes after the results.", "values": {"filled_shells": {"V 3d": {"electrons_per_atom": 3.8, "centre_eV": -2.3, "lower_mark_eV": -4.8, "upper_mark_eV": -0.5}, "Co 3d": {"electrons_per_atom": 7.7, "centre_eV": -2.31, "lower_mark_eV": -4.4, "upper_mark_eV": -0.6}, "Ru 4d": {"electrons_per_atom": 7.3, "centre_eV": -3.05, "lower_mark_eV": -5.1, "upper_mark_eV": -0.8}}, "states_at_the_fermi_level_per_eV_per_atom": 0.92, "mean_states_per_eV_per_atom_in_ranges_from_the_fermi_level": {"−1.5 to 0 eV": 1.24, "−0.3 to 0 eV": 0.95, "0 to 0.3 eV": 0.88, "0 to 1.5 eV": 1.1}, "shares_at_the_fermi_level_percent": {"Ru 4d": 47, "Co 3d": 24, "V 3d": 18, "the rest": 11}, "states_at_the_fermi_level_per_eV_per_atom_of_its_element": {"V 3d": 0.66, "Co 3d": 0.9, "Ru 4d": 0.87}}, "structure": {"cell": {"a": 3.746, "c": 3.604}, "sites": [["V", "1a", 0, 0, 0], ["Co", "1c", 0.5, 0.5, 0], ["Ru", "2e", 0, 0.5, 0.5]], "relaxed_in": "r²SCAN", "starting_structure": "a calculated one from the Alexandria database"}, "ground_state": {"method": "r²SCAN", "program": "our DFT code", "energy_above_hull_meV_per_atom": 117, "magnetic_order": "antiferromagnetic"}, "notes_on_the_results": {"notes": ["Within 1.5 eV of the Fermi level the density of states, per eV and atom and averaged over about 0.1 eV, is highest (1.75) at +1.45 eV. Within 1.5 eV of the Fermi level it is lowest (0.67) at +0.65 eV.", "The remaining notes are on the crystal's structure and ground state.", "Another structure of this formula, one built by analogy in space group Fm-3m, lies 20 meV per atom below the crystal.", "In its magnetic order, a distortion strains the crystal by up to 0.6%, which is averaged out in the structure that is given."]}, "run_times": {"this_property": ["Our DFT code, r²SCAN single point with density of states (8 atoms, 500 k-points, 2,754-point k-mesh for the density of states, spin-polarised): 48 s on 16 vCPUs (Intel Xeon)."]}}